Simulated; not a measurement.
{"material": "amorphous P₀.₆Mg₀.₄O₁.₉ on 4H-SiC", "family": "amorphous insulators on GaN and silicon carbide", "design": {"channel": "4H-SiC", "host": "P", "guest": "Mg", "share": 0.4, "nitrogen": 0}, "what": "one cell of amorphous P₀.₆Mg₀.₄O₁.₉", "formula": "Mg16O76P24", "method": "Quenched from the melt with the learned potential PET-MAD, which also gave the vibrations, and relaxed with its cell in r²SCAN (our DFT code). The gap with vibrations is from one snapshot, so its difference from the gap at rest is noisy. A gap is at Γ. It passes over one filled level for every 20 anions, and up to as many empty ones that are spread over fewer than ten atoms. The optical permittivity is from r²SCAN in VASP.", "check_against_measurements": {"summary": "Barriers for holes were compared with 18 photoemission values from three groups, mostly of simple oxides on GaN. A change of insulator within one group's values was 0.63 eV off, against 1.03 eV for predicting no change, but among the metal oxides alone it was hardly better than predicting no change. Barriers for electrons failed the same check (1.6 eV off, no better than no change), and oxynitrides, the interface's own dipole and the other properties are unchecked.", "properties": {"barrier for holes": {"bar": "missed, with an error in a change of 0.63 eV, where 0.5 was allowed and predicting no change gives 1.03", "least_change_taken_as_resolved": "0.65 eV"}}, "failed": {"barrier for electrons": "an error in a change of 1.63 eV, against a bar of 0.50 and 1.60 for predicting no change"}}, "known_limit": "Against 12 measured cases on GaN and SiC, ten of this method's conduction edges were within about 0.8 eV, as often high as low. MgO's was about 3 eV too low, and that of an oxide of Al and Ti 1.5 eV too high. So a change in the barrier for electrons between insulators was no better than predicting none.", "caveats": ["By our own rule, a cell is partly crystallised if its cations' strongest Bragg peak is over half a perfect crystal's. Glassy ones have 0.15 to 0.4 of it, and some lie between.", "The hybrid's gaps of these glasses can miss those of real films by about 2 eV either way. Silica's is 9.9 eV against a measured 8.9 (Afanas'ev and Stesmans, 2000), and MgO's barriers on GaN are 2.3 eV for holes and 0.1 for electrons, against a measured 1.2 and 2.8 (Supardan and colleagues, 2019)."], "quench_ps": 14.4, "partly_crystallised": false, "density_g_cm3": 2.263, "optical_permittivity_zz": 2.147, "gap_ev": {"r2scan": 5.691, "hse06": 6.772, "dielectric_dependent_pbe0": 9.768, "dielectric_dependent_pbe0_with_vibrations": 9.465}, "cations": {"Mg": {"anions_around": 4.438, "median_bond_angstrom": 1.985}, "P": {"anions_around": 4.0, "median_bond_angstrom": 1.541}}, "largest_force_left_ev_angstrom": 0.035, "structure_from_learned_potential": {"lattice_angstrom": [[12.108, 0.0, 0.0], [0.0, 12.108, 0.0], [0.0, 0.0, 12.108]], "sites_fractional": [["O", 0.3223, 0.1546, 0.9487], ["Mg", 0.1796, 0.9582, 0.7018], ["O", 0.6953, 0.1353, 0.7119], ["O", 0.7107, 0.3458, 0.3517], ["P", 0.1481, 0.2021, 0.4634], ["O", 0.8973, 0.7931, 0.9469], ["P", 0.9041, 0.3158, 0.6734], ["O", 0.0613, 0.6692, 0.8972], ["P", 0.7801, 0.8868, 0.5268], ["O", 0.1481, 0.8399, 0.8126], ["O", 0.3779, 0.3032, 0.813], ["P", 0.5434, 0.1281, 0.1786], ["O", 0.2942, 0.0101, 0.8046], ["P", 0.3954, 0.9413, 0.1164], ["O", 0.8777, 0.236, 0.5839], ["O", 0.7295, 0.1681, 0.9098], ["Mg", 0.8089, 0.879, 0.0462], ["P", 0.6547, 0.2981, 0.451], ["O", 0.9798, 0.8676, 0.3558], ["P", 0.5214, 0.5913, 0.376], ["O", 0.2736, 0.0007, 0.5723], ["O", 0.6263, 0.313, 0.8022], ["O", 0.3079, 0.8912, 0.1798], ["O", 0.0674, 0.3073, 0.4645], ["O", 0.4568, 0.6943, 0.4017], ["P", 0.3969, 0.0116, 0.5594], ["O", 0.6435, 0.8155, 0.9784], ["O", 0.7737, 0.239, 0.1014], ["P", 0.6039, 0.8191, 0.8485], ["O", 0.8395, 0.8589, 0.1984], ["O", 0.5221, 0.3135, 0.423], ["P", 0.0151, 0.3703, 0.3623], ["O", 0.4579, 0.913, 0.6152], ["O", 0.1004, 0.8554, 0.5876], ["O", 0.0143, 0.5942, 0.1841], ["O", 0.0885, 0.6754, 0.4845], ["O", 0.8808, 0.639, 0.8048], ["Mg", 0.0259, 0.9534, 0.4836], ["P", 0.5638, 0.7612, 0.0753], ["O", 0.0329, 0.1959, 0.9043], ["O", 0.9814, 0.4186, 0.0696], ["P", 0.1882, 0.2817, 0.2371], ["P", 0.0739, 0.1858, 0.7884], ["O", 0.6586, 0.915, 0.7964], ["Mg", 0.3461, 0.236, 0.6605], ["Mg", 0.4283, 0.3697, 0.2647], ["P", 0.9307, 0.6802, 0.9091], ["O", 0.9773, 0.4811, 0.3986], ["O", 0.2029, 0.2193, 0.7855], ["O", 0.8651, 0.6998, 0.3264], ["O", 0.2304, 0.225, 0.5507], ["Mg", 0.577, 0.4112, 0.6864], ["O", 0.5145, 0.2442, 0.2035], ["O", 0.9351, 0.2981, 0.3032], ["P", 0.7127, 0.2266, 0.7963], ["Mg", 0.0132, 0.629, 0.3488], ["O", 0.9008, 0.5974, 0.0064], ["O", 0.366, 0.9575, 0.9903], ["O", 0.656, 0.7063, 0.8067], ["O", 0.6758, 0.9599, 0.5451], ["Mg", 0.7803, 0.11, 0.5714], ["Mg", 0.0741, 0.2986, 0.0223], ["O", 0.0249, 0.2884, 0.7195], ["Mg", 0.4084, 0.6637, 0.8796], ["P", 0.1509, 0.7174, 0.8112], ["O", 0.1168, 0.223, 0.1558], ["O", 0.0795, 0.1006, 0.4681], ["O", 0.4371, 0.0199, 0.4399], ["O", 0.4809, 0.6848, 0.0273], ["O", 0.1225, 0.3864, 0.2861], ["O", 0.8741, 0.9727, 0.5459], ["O", 0.6454, 0.7197, 0.1568], ["O", 0.5422, 0.7037, 0.6314], ["P", 0.938, 0.5266, 0.1134], ["Mg", 0.8332, 0.589, 0.6632], ["O", 0.4344, 0.3653, 0.607], ["O", 0.4812, 0.8076, 0.8445], ["O", 0.2053, 0.2065, 0.3441], ["O", 0.8252, 0.504, 0.1731], ["O", 0.7732, 0.874, 0.3925], ["P", 0.4398, 0.3977, 0.486], ["O", 0.7915, 0.0352, 0.0472], ["Mg", 0.4244, 0.7662, 0.5443], ["Mg", 0.561, 0.0178, 0.7116], ["O", 0.6766, 0.5493, 0.6794], ["Mg", 0.8047, 0.3407, 0.2226], ["O", 0.645, 0.6061, 0.3758], ["Mg", 0.5929, 0.0341, 0.4151], ["O", 0.5098, 0.8738, 0.1193], ["O", 0.6099, 0.0623, 0.2587], ["O", 0.256, 0.6607, 0.8434], ["O", 0.6043, 0.1238, 0.0615], ["P", 0.1459, 0.7367, 0.5759], ["O", 0.669, 0.3534, 0.561], ["O", 0.8964, 0.4368, 0.6548], ["P", 0.2852, 0.2637, 0.8833], ["O", 0.8306, 0.2819, 0.78], ["O", 0.0639, 0.0793, 0.7283], ["O", 0.5, 0.5119, 0.4887], ["O", 0.2213, 0.3361, 0.9584], ["P", 0.7328, 0.1422, 0.0373], ["O", 0.2954, 0.3223, 0.1949], ["O", 0.341, 0.3939, 0.4145], ["Mg", 0.7388, 0.6236, 0.2527], ["O", 0.4899, 0.0625, 0.8571], ["O", 0.4824, 0.5208, 0.2799], ["P", 0.8703, 0.8265, 0.3134], ["O", 0.1093, 0.675, 0.6925], ["O", 0.4455, 0.1129, 0.626], ["O", 0.672, 0.172, 0.4614], ["P", 0.5887, 0.6314, 0.7183], ["O", 0.5027, 0.5639, 0.7825], ["O", 0.27, 0.7351, 0.5759], ["P", 0.3732, 0.0444, 0.8905], ["O", 0.432, 0.0617, 0.1522], ["O", 0.7942, 0.7777, 0.5813]]}, "structure_after_r2scan": {"lattice_angstrom": [[12.176, 0.097, 0.062], [0.097, 11.788, -0.079], [0.062, -0.079, 12.005]], "sites_fractional": [["O", 0.3021, 0.1565, 0.9586], ["Mg", 0.177, 0.9557, 0.7016], ["O", 0.6934, 0.1386, 0.7274], ["O", 0.7145, 0.3391, 0.3514], ["P", 0.1508, 0.2085, 0.4713], ["O", 0.9061, 0.7699, 0.958], ["P", 0.8985, 0.3211, 0.6698], ["O", 0.0655, 0.6477, 0.8813], ["P", 0.7839, 0.8798, 0.5264], ["O", 0.1396, 0.8314, 0.8065], ["O", 0.3589, 0.314, 0.8275], ["P", 0.553, 0.1241, 0.1775], ["O", 0.2843, 0.0032, 0.8143], ["P", 0.3896, 0.9464, 0.1281], ["O", 0.8759, 0.2293, 0.5875], ["O", 0.7221, 0.2125, 0.9254], ["Mg", 0.8142, 0.8761, 0.0361], ["P", 0.6571, 0.2948, 0.4518], ["O", 0.978, 0.8809, 0.3458], ["P", 0.5311, 0.5947, 0.377], ["O", 0.274, 0.0071, 0.5776], ["O", 0.6106, 0.3251, 0.7991], ["O", 0.3073, 0.9084, 0.2057], ["O", 0.0717, 0.3185, 0.4661], ["O", 0.4687, 0.704, 0.398], ["P", 0.3965, 0.0204, 0.5691], ["O", 0.6415, 0.816, 0.9854], ["O", 0.7866, 0.212, 0.1187], ["P", 0.6017, 0.8246, 0.8557], ["O", 0.8323, 0.878, 0.1933], ["O", 0.5247, 0.3124, 0.4236], ["P", 0.0186, 0.37, 0.3578], ["O", 0.4569, 0.9198, 0.6259], ["O", 0.1042, 0.8542, 0.5796], ["O", 0.0109, 0.589, 0.1636], ["O", 0.0998, 0.6745, 0.466], ["O", 0.8829, 0.6389, 0.7907], ["Mg", 0.0261, 0.9574, 0.4812], ["P", 0.5604, 0.7572, 0.0792], ["O", 0.0191, 0.1861, 0.9064], ["O", 0.9654, 0.3903, 0.087], ["P", 0.1982, 0.2712, 0.2402], ["P", 0.0633, 0.1842, 0.79], ["O", 0.6537, 0.9252, 0.8076], ["Mg", 0.3401, 0.2523, 0.6711], ["Mg", 0.4371, 0.3681, 0.2621], ["P", 0.9358, 0.661, 0.8992], ["O", 0.9764, 0.4865, 0.3832], ["O", 0.1904, 0.2207, 0.7921], ["O", 0.8717, 0.7068, 0.3093], ["O", 0.2279, 0.2359, 0.5615], ["Mg", 0.575, 0.4242, 0.6797], ["O", 0.5334, 0.2474, 0.1955], ["O", 0.9413, 0.2884, 0.3072], ["P", 0.7044, 0.2437, 0.8007], ["Mg", 0.0203, 0.633, 0.3292], ["O", 0.9091, 0.5595, 0.9808], ["O", 0.3482, 0.9559, 0.0043], ["O", 0.6582, 0.7119, 0.8083], ["O", 0.6785, 0.9504, 0.5525], ["Mg", 0.776, 0.1043, 0.5833], ["Mg", 0.0627, 0.2722, 0.0371], ["O", 0.0141, 0.2922, 0.7264], ["Mg", 0.4098, 0.6621, 0.8768], ["P", 0.1522, 0.7062, 0.7991], ["O", 0.1314, 0.201, 0.1629], ["O", 0.0816, 0.1065, 0.4752], ["O", 0.441, 0.0277, 0.45], ["O", 0.4841, 0.6762, 0.0259], ["O", 0.1261, 0.3808, 0.2795], ["O", 0.8758, 0.9659, 0.5505], ["O", 0.6397, 0.7176, 0.1634], ["O", 0.5539, 0.7199, 0.6272], ["P", 0.9321, 0.5131, 0.1047], ["Mg", 0.836, 0.6019, 0.642], ["O", 0.4322, 0.3727, 0.608], ["O", 0.48, 0.812, 0.8513], ["O", 0.2149, 0.2059, 0.3542], ["O", 0.8183, 0.5057, 0.1654], ["O", 0.7738, 0.8755, 0.3912], ["P", 0.4409, 0.4013, 0.4856], ["O", 0.802, 0.0319, 0.9975], ["Mg", 0.4289, 0.7733, 0.5431], ["Mg", 0.55, 0.0281, 0.7293], ["O", 0.6834, 0.5564, 0.6717], ["Mg", 0.8135, 0.3349, 0.2227], ["O", 0.6544, 0.6046, 0.3827], ["Mg", 0.596, 0.026, 0.4204], ["O", 0.4987, 0.869, 0.1235], ["O", 0.6081, 0.0542, 0.2633], ["O", 0.2605, 0.6541, 0.8304], ["O", 0.6183, 0.1031, 0.0628], ["P", 0.1532, 0.7337, 0.5625], ["O", 0.6699, 0.3545, 0.5617], ["O", 0.8986, 0.4417, 0.6375], ["P", 0.2657, 0.2685, 0.8935], ["O", 0.8164, 0.3055, 0.7754], ["O", 0.0583, 0.0777, 0.7232], ["O", 0.5017, 0.5177, 0.4902], ["O", 0.1964, 0.3392, 0.9698], ["P", 0.741, 0.137, 0.031], ["O", 0.305, 0.3113, 0.1972], ["O", 0.3452, 0.3994, 0.4115], ["Mg", 0.7409, 0.6256, 0.2533], ["O", 0.4743, 0.065, 0.8748], ["O", 0.4953, 0.5215, 0.2794], ["P", 0.8705, 0.8373, 0.304], ["O", 0.1169, 0.6649, 0.6764], ["O", 0.4395, 0.1241, 0.6399], ["O", 0.6731, 0.1657, 0.4669], ["P", 0.5963, 0.6414, 0.712], ["O", 0.5073, 0.5714, 0.7702], ["O", 0.2765, 0.7339, 0.5651], ["P", 0.3573, 0.0432, 0.9028], ["O", 0.4373, 0.0688, 0.1487], ["O", 0.8033, 0.7639, 0.5719]]}, "run_times": ["r²SCAN and HSE06 on the channel's crystal in our DFT code (8 atoms): 8 s on 16 vCPUs (Intel Xeon).", "melt, quench and vibrations of the glass with PET-MAD, 6 runs (116 atoms): 1,755 to 2,218 s each on 4 vCPUs (AMD EPYC).", "r²SCAN relaxation of the glass in our DFT code, 6 runs (116 atoms): 198 to 965 s each on 16 vCPUs (AMD EPYC, Intel Xeon).", "levels of the glass in our DFT code, once with HSE06 and twice with dielectric-dependent PBE0, 6 runs (116 atoms): 274 to 875 s each on 16 vCPUs (AMD EPYC, Intel Xeon).", "melt and quench of the insulator on the channel with PET-MAD, 10 runs (287 atoms): 833 to 3,033 s each on 16 vCPUs (AMD EPYC, Intel Xeon).", "r²SCAN relaxation of the stack in our DFT code, 10 runs (383 atoms): 229 to 535 s each on 16 vCPUs (AMD EPYC, Intel Xeon)."]}